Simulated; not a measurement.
{"formula": "NbWMo14", "space_group": "P4/mmm", "property": "electric field gradients and quadrupole couplings", "method": {"name": "r²SCAN", "program": "dft", "known_error": "In our tests on 74 crystals, 83 quadrupole couplings of various elements lay typically 10% from the measured ones, and within 25% four times in five, though small ones can be far off."}, "notes": ["The gradients are for atoms at rest. Vzz is the tensor's principal value of largest size. A coupling is the size of eQVzz/h, for the isotope's tabulated quadrupole moment Q (Stone, IAEA, INDC(NDS)-0833, 2021). A site's number counts its element's sites in the structure's order.", "Spin–orbit coupling is left out, which can move the gradients at and beside W. In our tests it moved some heavy elements' by next to nothing, and Bi's in Bi₂Se₃ by over half."], "caution": "Some of these results are doubtful; see the notes after them.", "structure": {"cell": {"a": 6.32, "c": 6.32}, "sites": [["Nb", "1a", 0, 0, 0], ["W", "1c", 0.5, 0.5, 0], ["Mo", "1b", 0, 0, 0.5], ["Mo", "1d", 0.5, 0.5, 0.5], ["Mo", "2e", 0, 0.5, 0.5], ["Mo", "2f", 0, 0.5, 0], ["Mo", "8r", 0.251, 0.251, 0.2514]], "relaxed_in": "r²SCAN", "starting_structure": "a calculated one from the Alexandria database"}, "values": {"sites": {"Nb": {"Vzz_1e21_V_per_m2": -0.43, "asymmetry": 0.0, "Vzz_axis": "along c", "isotope": "93Nb", "quadrupole_coupling_size_MHz": 3.29, "highest_NQR_line_MHz": 0.548}, "W": {"Vzz_1e21_V_per_m2": null}, "Mo1": {"Vzz_1e21_V_per_m2": -1.97, "asymmetry": 0.0, "isotope": "95Mo", "quadrupole_coupling_size_MHz": 1.05, "highest_NQR_line_MHz": 0.314}, "Mo2": {"Vzz_1e21_V_per_m2": null}, "Mo3": {"Vzz_1e21_V_per_m2": -0.71, "asymmetry": 0.86, "isotope": "95Mo", "quadrupole_coupling_size_MHz": 0.378, "highest_NQR_line_MHz": 0.102}, "Mo4": {"Vzz_1e21_V_per_m2": -2.02, "asymmetry": 0.14, "isotope": "95Mo", "quadrupole_coupling_size_MHz": 1.08, "highest_NQR_line_MHz": 0.321}, "Mo5": {"Vzz_1e21_V_per_m2": 1.22, "asymmetry": 0.86, "isotope": "95Mo", "quadrupole_coupling_size_MHz": 0.651, "highest_NQR_line_MHz": 0.176}}}, "ground_state": {"method": "r²SCAN", "program": "dft", "energy_above_hull_meV_per_atom": 1, "magnetic_order": "none"}, "notes_on_the_results": {"notes": ["In 10²¹ V/m², Vzz comes out as +0.95 (asymmetry 0.00) at W and +0.1 (asymmetry 0.00) at Mo2. That isn't given as a value, since it changes much with the k-points.", "At Nb, a coarser mesh of k-points changes the gradient by 14%.", "By Löwdin's projections, Nb's d orbitals hold 4.29 electrons, and dxy + dx²−y² − (dxz + dyz)/2 − dz² is −0.01, with z along the axis of Vzz. These counts move charge from anions to cations, so they compare only between sites with like neighbours, and to about 0.03 electron. A positive imbalance makes Vzz more positive, but uneven p orbitals, which aren't counted, often outweigh it.", "At Mo1, Mo3, Mo4 and Mo5, a coarser mesh of k-points may change the gradient by up to a quarter, or by 0.04 × 10²¹ V/m² where it is small.", "Where the asymmetry is near 1, Vzz's sign and axis say little."]}, "run_times": {"this_property": ["r²SCAN single point with electric field gradients (16 atoms, 686 k-points): 24 s on 16 vCPUs (Intel Xeon).", "r²SCAN single point with electric field gradients (16 atoms, 360 k-points): 20 s on 4 vCPUs (AMD EPYC).", "r²SCAN single point (16 atoms, 864 k-points): 25 s on 16 vCPUs (AMD EPYC).", "Together these used 14 vCPU-minutes."]}}